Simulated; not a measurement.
{"material": "amorphous Si₀.₇Ge₀.₃O₂ on Si", "family": "amorphous insulators on silicon, germanium and other cubic channels", "design": {"channel": "Si", "host": "Si", "guest": "Ge", "share": 0.3, "nitrogen": 0}, "what": "one cell of amorphous Si₀.₇Ge₀.₃O₂", "formula": "Ge12O80Si28", "method": "Quenched from the melt with the learned potential PET-MAD, which also gave the vibrations, and relaxed with its cell in r²SCAN (our DFT code). The gap with vibrations is from one snapshot, so its difference from the gap at rest is noisy. A gap is at Γ. It passes over one filled level for every 20 anions, and up to as many empty ones that are spread over fewer than ten atoms. The optical permittivity is from r²SCAN in VASP.", "check_against_measurements": {"summary": "This method failed its check, against internal photoemission from one group on 12 channels and photoemission from seven groups on silicon. Between channels, a change in the insulator's conduction edge over the channel's valence edge was 0.68 eV off (root mean square), where 0.5 was allowed and predicting no change gives 0.70. A change of insulator was 0.69 eV off for electrons, against 0.64, and 0.87 for holes, against 0.92. Without silica, both were about twice as far off as predicting no change. Against internal photoemission, the conduction edges of insulators other than silica lay 0.5 eV too low on silicon, on average, and 0.5 eV too high on germanium. Barriers for holes were 0.7 eV too high on average, and Al₂O₃'s and HfO₂'s on silicon 0.9 to 2.3 eV too high. Nine of the alloy channels weren't compared, SiGe among them. The channel's gap, which the barrier for electrons subtracts, is unchecked, as are the density, the permittivity and the bonds.", "properties": {}}, "caveats": ["By our own rule, a cell is partly crystallised if its cations' strongest Bragg peak is over half a perfect crystal's. Glassy ones have 0.15 to 0.4 of it, and some lie between.", "The hybrid's gaps of these glasses can miss those of real films by about 2 eV either way. Silica's is 9.9 eV against a measured 8.9 (Afanas'ev and Stesmans, 2000)."], "quench_ps": 13.8, "partly_crystallised": false, "density_g_cm3": 2.626, "optical_permittivity_zz": 2.22, "gap_ev": {"r2scan": 4.813, "hse06": 6.032, "dielectric_dependent_pbe0": 8.986, "dielectric_dependent_pbe0_with_vibrations": 8.698}, "cations": {"Ge": {"anions_around": 4.0, "median_bond_angstrom": 1.743}, "Si": {"anions_around": 4.0, "median_bond_angstrom": 1.619}}, "largest_force_left_ev_angstrom": 0.032, "structure_from_learned_potential": {"lattice_angstrom": [[12.316, 0.0, 0.0], [0.0, 12.316, 0.0], [0.0, 0.0, 12.316]], "sites_fractional": [["Ge", 0.4879, 0.9063, 0.1984], ["O", 0.1441, 0.2593, 0.1615], ["Ge", 0.6983, 0.565, 0.3684], ["O", 0.4026, 0.426, 0.6906], ["O", 0.2023, 0.4785, 0.6023], ["O", 0.8151, 0.5945, 0.446], ["O", 0.8963, 0.5641, 0.2229], ["Si", 0.4574, 0.2269, 0.3442], ["O", 0.2141, 0.3772, 0.7832], ["Ge", 0.3401, 0.8048, 0.5379], ["O", 0.2317, 0.4947, 0.9694], ["O", 0.7837, 0.2535, 0.6848], ["O", 0.1209, 0.3127, 0.9579], ["O", 0.3706, 0.8235, 0.7903], ["Si", 0.7137, 0.7636, 0.2195], ["O", 0.6722, 0.3651, 0.0052], ["O", 0.7142, 0.0172, 0.4289], ["O", 0.0068, 0.7429, 0.1699], ["O", 0.7767, 0.8133, 0.3238], ["O", 0.6574, 0.6538, 0.2693], ["O", 0.3483, 0.9507, 0.2415], ["O", 0.7511, 0.7551, 0.8409], ["O", 0.9337, 0.6564, 0.8124], ["O", 0.7999, 0.7256, 0.1263], ["O", 0.5622, 0.7652, 0.9492], ["Ge", 0.6619, 0.9998, 0.0837], ["Si", 0.1689, 0.3746, 0.2199], ["O", 0.7303, 0.1157, 0.0293], ["Ge", 0.0338, 0.0506, 0.3218], ["Si", 0.8473, 0.7375, 0.7549], ["Si", 0.0317, 0.3069, 0.3884], ["O", 0.2919, 0.4089, 0.1934], ["Si", 0.0593, 0.0308, 0.0595], ["O", 0.149, 0.3553, 0.3503], ["O", 0.4831, 0.6274, 0.8054], ["O", 0.8391, 0.4755, 0.8978], ["Si", 0.5081, 0.134, 0.7031], ["Si", 0.8447, 0.572, 0.5713], ["O", 0.2123, 0.8536, 0.5792], ["O", 0.5635, 0.1521, 0.3547], ["O", 0.8088, 0.0887, 0.8297], ["Si", 0.9134, 0.9423, 0.6224], ["Si", 0.5031, 0.3733, 0.7623], ["O", 0.8857, 0.8801, 0.5095], ["Si", 0.5033, 0.6502, 0.9366], ["O", 0.9075, 0.9941, 0.31], ["O", 0.0216, 0.3448, 0.5176], ["O", 0.6945, 0.4258, 0.3263], ["Si", 0.6541, 0.8335, 0.8849], ["O", 0.8082, 0.6715, 0.6465], ["Ge", 0.1266, 0.7881, 0.1111], ["O", 0.2458, 0.0769, 0.5665], ["O", 0.518, 0.9996, 0.0915], ["O", 0.5432, 0.9409, 0.3278], ["Ge", 0.1522, 0.9749, 0.5397], ["Si", 0.1549, 0.4201, 0.8933], ["Si", 0.608, 0.398, 0.4261], ["Si", 0.7649, 0.1241, 0.7118], ["Si", 0.9421, 0.5582, 0.8982], ["Si", 0.3304, 0.172, 0.54], ["O", 0.4201, 0.2375, 0.2198], ["O", 0.8674, 0.252, 0.9399], ["Si", 0.5603, 0.4321, 0.9963], ["Si", 0.2613, 0.6227, 0.9526], ["Ge", 0.4686, 0.9041, 0.7278], ["O", 0.6988, 0.0425, 0.219], ["O", 0.0366, 0.9904, 0.6195], ["O", 0.449, 0.885, 0.5862], ["O", 0.632, 0.845, 0.1591], ["O", 0.4933, 0.4114, 0.8854], ["O", 0.2772, 0.2792, 0.5982], ["O", 0.0483, 0.4892, 0.8601], ["O", 0.3307, 0.787, 0.3999], ["O", 0.3525, 0.6793, 0.6084], ["O", 0.4797, 0.396, 0.0924], ["O", 0.2053, 0.7871, 0.2272], ["O", 0.8058, 0.4556, 0.617], ["O", 0.4517, 0.1501, 0.5855], ["O", 0.6216, 0.4002, 0.7127], ["Si", 0.279, 0.3867, 0.6707], ["O", 0.665, 0.3241, 0.5196], ["O", 0.4276, 0.7731, 0.2075], ["Si", 0.9129, 0.6613, 0.133], ["Si", 0.185, 0.2308, 0.0384], ["O", 0.942, 0.0588, 0.0043], ["O", 0.9499, 0.6067, 0.0193], ["O", 0.6355, 0.1063, 0.6935], ["O", 0.4943, 0.3456, 0.3904], ["O", 0.0233, 0.1784, 0.3853], ["O", 0.9003, 0.8522, 0.7183], ["O", 0.8782, 0.3825, 0.1143], ["O", 0.4439, 0.0376, 0.7642], ["O", 0.5965, 0.5264, 0.4659], ["O", 0.0942, 0.9056, 0.0389], ["O", 0.6004, 0.8784, 0.7716], ["O", 0.3836, 0.6477, 0.9922], ["O", 0.0747, 0.4584, 0.1807], ["Ge", 0.8121, 0.37, 0.9899], ["Si", 0.8366, 0.1239, 0.9541], ["O", 0.0707, 0.0557, 0.1881], ["O", 0.833, 0.0456, 0.6318], ["O", 0.487, 0.2439, 0.7695], ["O", 0.1755, 0.699, 0.0132], ["Si", 0.6278, 0.0398, 0.3304], ["O", 0.2533, 0.6358, 0.8195], ["Si", 0.3785, 0.3256, 0.1332], ["Ge", 0.3653, 0.6868, 0.7493], ["Si", 0.7193, 0.357, 0.635], ["Ge", 0.0707, 0.464, 0.567], ["O", 0.3498, 0.1905, 0.4119], ["O", 0.5811, 0.5618, 0.9951], ["O", 0.7032, 0.9224, 0.9662], ["O", 0.152, 0.1094, 0.006], ["O", 0.9397, 0.3707, 0.3193], ["Ge", 0.8179, 0.9271, 0.3947], ["O", 0.1233, 0.9749, 0.4005], ["O", 0.314, 0.2605, 0.0372], ["Si", 0.9448, 0.4428, 0.2076], ["Si", 0.3224, 0.8252, 0.2725], ["O", 0.9825, 0.5678, 0.5791]]}, "structure_after_r2scan": {"lattice_angstrom": [[12.196, 0.273, -0.029], [0.273, 12.453, 0.176], [-0.029, 0.176, 12.239]], "sites_fractional": [["Ge", 0.453, 0.9428, 0.1889], ["O", 0.1579, 0.2486, 0.1794], ["Ge", 0.6915, 0.5857, 0.3703], ["O", 0.4002, 0.4175, 0.6871], ["O", 0.1963, 0.4767, 0.612], ["O", 0.8052, 0.6017, 0.4555], ["O", 0.9028, 0.5627, 0.2266], ["Si", 0.4646, 0.2379, 0.3551], ["O", 0.2206, 0.3639, 0.7925], ["Ge", 0.347, 0.8034, 0.5271], ["O", 0.2369, 0.4907, 0.9666], ["O", 0.7855, 0.2484, 0.6708], ["O", 0.1281, 0.3104, 0.9741], ["O", 0.3661, 0.8202, 0.7782], ["Si", 0.7352, 0.7819, 0.2143], ["O", 0.6744, 0.3549, 0.0011], ["O", 0.6866, 0.9795, 0.4225], ["O", 0.0134, 0.7339, 0.1612], ["O", 0.8236, 0.8308, 0.2977], ["O", 0.6653, 0.6937, 0.2836], ["O", 0.3081, 0.9461, 0.2242], ["O", 0.7578, 0.7624, 0.8541], ["O", 0.9333, 0.6488, 0.8139], ["O", 0.804, 0.721, 0.1191], ["O", 0.5627, 0.7589, 0.9503], ["Ge", 0.6556, 0.0014, 0.0844], ["Si", 0.1741, 0.3672, 0.2286], ["O", 0.7474, 0.0997, 0.0353], ["Ge", 0.023, 0.0621, 0.3275], ["Si", 0.8455, 0.7369, 0.7605], ["Si", 0.0366, 0.3102, 0.3985], ["O", 0.2961, 0.4004, 0.1981], ["Si", 0.0663, 0.0267, 0.0641], ["O", 0.1521, 0.3603, 0.3603], ["O", 0.4908, 0.6268, 0.8016], ["O", 0.8415, 0.4687, 0.9002], ["Si", 0.5047, 0.1287, 0.7084], ["Si", 0.8343, 0.5758, 0.5819], ["O", 0.2182, 0.8537, 0.569], ["O", 0.57, 0.1607, 0.3854], ["O", 0.8131, 0.0956, 0.8277], ["Si", 0.9136, 0.9353, 0.6208], ["Si", 0.5, 0.3626, 0.7634], ["O", 0.8845, 0.8743, 0.5094], ["Si", 0.5067, 0.6468, 0.9335], ["O", 0.8865, 0.0439, 0.353], ["O", 0.0198, 0.3469, 0.5271], ["O", 0.6893, 0.4532, 0.3175], ["Si", 0.6471, 0.8339, 0.8836], ["O", 0.7957, 0.6741, 0.6566], ["Ge", 0.1345, 0.7745, 0.1038], ["O", 0.2396, 0.0787, 0.553], ["O", 0.506, 0.0145, 0.0792], ["O", 0.5004, 0.9813, 0.3163], ["Ge", 0.1509, 0.9748, 0.5331], ["Si", 0.1605, 0.4119, 0.8996], ["Si", 0.6047, 0.418, 0.4175], ["Si", 0.7655, 0.123, 0.7075], ["Si", 0.9433, 0.5488, 0.8993], ["Si", 0.324, 0.1736, 0.54], ["O", 0.4386, 0.2339, 0.2262], ["O", 0.876, 0.2452, 0.9508], ["Si", 0.561, 0.4259, 0.9937], ["Si", 0.2635, 0.6162, 0.942], ["Ge", 0.4655, 0.8993, 0.7184], ["O", 0.672, 0.0654, 0.2182], ["O", 0.0362, 0.9825, 0.617], ["O", 0.4498, 0.8861, 0.5753], ["O", 0.6555, 0.8713, 0.1583], ["O", 0.4916, 0.4069, 0.8839], ["O", 0.267, 0.2755, 0.6032], ["O", 0.0507, 0.479, 0.859], ["O", 0.3396, 0.7843, 0.3887], ["O", 0.3639, 0.6781, 0.5988], ["O", 0.4817, 0.3929, 0.0923], ["O", 0.2248, 0.75, 0.2123], ["O", 0.7994, 0.4592, 0.6276], ["O", 0.4447, 0.1469, 0.591], ["O", 0.6179, 0.3854, 0.7115], ["Si", 0.2761, 0.3798, 0.6752], ["O", 0.6699, 0.3431, 0.5094], ["O", 0.4418, 0.7991, 0.1967], ["Si", 0.9193, 0.6544, 0.1301], ["Si", 0.1946, 0.2238, 0.0539], ["O", 0.9579, 0.0487, 0.9881], ["O", 0.9547, 0.5927, 0.0208], ["O", 0.6348, 0.1069, 0.6957], ["O", 0.495, 0.36, 0.3846], ["O", 0.0429, 0.1831, 0.3939], ["O", 0.9029, 0.8455, 0.7187], ["O", 0.8727, 0.3831, 0.1214], ["O", 0.4451, 0.0288, 0.7659], ["O", 0.5839, 0.543, 0.4591], ["O", 0.1126, 0.9043, 0.0522], ["O", 0.5975, 0.8604, 0.7602], ["O", 0.3841, 0.6432, 0.9861], ["O", 0.0752, 0.4453, 0.1785], ["Ge", 0.8154, 0.3636, 0.9938], ["Si", 0.8462, 0.1185, 0.9529], ["O", 0.0378, 0.0558, 0.1888], ["O", 0.8293, 0.0387, 0.6298], ["O", 0.4807, 0.2356, 0.7767], ["O", 0.1717, 0.6955, 0.9943], ["Si", 0.6104, 0.0472, 0.3317], ["O", 0.2596, 0.6286, 0.8081], ["Si", 0.3868, 0.32, 0.1379], ["Ge", 0.3702, 0.6843, 0.7409], ["Si", 0.7189, 0.3577, 0.6302], ["Ge", 0.0634, 0.4637, 0.5775], ["O", 0.3506, 0.2081, 0.4152], ["O", 0.5839, 0.5527, 0.992], ["O", 0.6721, 0.9366, 0.9514], ["O", 0.1634, 0.1048, 0.0241], ["O", 0.9399, 0.3697, 0.3257], ["Ge", 0.8177, 0.9305, 0.394], ["O", 0.1137, 0.9704, 0.3949], ["O", 0.3238, 0.252, 0.0464], ["Si", 0.945, 0.4391, 0.2107], ["Si", 0.3239, 0.817, 0.2596], ["O", 0.9734, 0.5689, 0.5875]]}, "run_times": ["r²SCAN and HSE06 on the channel's crystal in our DFT code (8 atoms): 26 s on 16 vCPUs (Intel Xeon).", "melt, quench and vibrations of the glass with PET-MAD, 6 runs (120 atoms): 1,180 to 2,224 s each on 4 vCPUs (AMD EPYC, Intel Xeon).", "r²SCAN relaxation of the glass in our DFT code, 6 runs (120 atoms): 95 to 246 s each on 16 vCPUs (AMD EPYC, Intel Xeon).", "levels of the glass in our DFT code, once with HSE06 and twice with dielectric-dependent PBE0, 6 runs (120 atoms): 286 to 622 s each on 16 vCPUs (AMD EPYC).", "melt and quench of the insulator on the channel with PET-MAD, 10 runs (233 atoms): 927 to 1,444 s each on 16 vCPUs (AMD EPYC).", "r²SCAN relaxation of the stack in our DFT code, 10 runs (233 atoms): 106 to 284 s each on 16 vCPUs (AMD EPYC, Intel Xeon)."]}